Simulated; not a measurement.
{"formula": "Li2PbGeS4", "space_group": "I-42m", "property": "the band gap in the modified Becke–Johnson potential, a semilocal stand-in for a hybrid", "method": {"name": "the mBJ potential, starting from the crystal as relaxed in r²SCAN", "program": "VASP 6.6.1", "run_in": "mBJ", "in_general": "Tran and Blaha's potential (2009) is made for gaps. It is self-consistent on the ground state's structure and magnetic order, without spin–orbit coupling. In our tests against measured gaps, it erred by 0.2 eV without bias for 29 common s–p semiconductors, where r²SCAN was 0.55 too low. mBJ averaged 0.7 too low for wide-gap insulators, 0.4 for empty d shells and 1.3 for copper(I). Open d shells can be far off. VASP gives the potential and its levels, and our own scripts find the band edges.", "caveats": ["The authors of mBJ fitted its two parameters to the measured band gaps of 23 solids, and this crystal may have been among them."]}, "values": {"band_gap_in_mBJ_in_eV": 3.01, "excess_of_the_least_direct_gap_over_the_band_gap_in_mBJ_in_eV": 0.03}, "structure": {"cell": {"a": 6.523, "c": 7.871}, "sites": [["Li", "4d", 0, 0.5, 0.25], ["Pb", "2a", 0, 0, 0], ["Ge", "2b", 0, 0, 0.5], ["S", "8i", 0.197, 0.197, 0.3388]], "relaxed_in": "r²SCAN", "starting_structure": "a measured one from the Crystallography Open Database"}, "notes_on_the_results": {"notes": ["Band gap in mBJ, by VASP, on the structure that r²SCAN gave: 3.01 eV, indirect, from the zone-boundary point k = (0.5, 0, 0.5) to a point near k = (0.71, 0, 0.11). The least direct gap is 3.05 eV, at a point near k = (0.71, 0, 0.13). Here k is in the reciprocal axes of the conventional cell.", "The potential's strength c, which follows from the cell's mean of |∇ρ|/ρ, is 1.26. Becke and Johnson's own potential has c = 1.", "Band gap in r²SCAN itself, by our DFT code in the ground state: 2.64 eV, indirect, from the zone-boundary point k = (0.5, 0, 0.5) to a point near k = (0.29, 0.29, 0.57)."]}, "run_times": {"this_calculation": ["VASP, mBJ ground state and band-edge search (8 atoms, 75 k-points): 2.0 min on 16 vCPUs (Intel Xeon)."]}}